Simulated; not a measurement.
{"material": "amorphous SiO₂/largely crystalline HfO₂ with an oxide layer of 75% Sr and 25% Zr", "family": "dipole layers between amorphous silica and largely crystalline hafnia", "design": {"dopant": "Sr", "codopant": "Zr", "share": 25}, "added_cations_1e14_per_cm2": {"Sr": 5.44, "Zr": 1.81}, "method": "Learned potentials made this structure. NEP89 quenched the two films, and PET-MAD relaxed them, and then, with every mass set to 25 u, melted the middle of the stack at 5000 K, held it at 3200 K for 4.5 ps, cooled it to 1400 K in 9 ps and then to 100 K, and relaxed it. r²SCAN at 500 eV (PAW, Γ point, dipole correction) then relaxed it for up to 12 steps, towards 0.12 eV/Å. Atoms tagged 0 stayed where the potentials put them, and those tagged 2 moved as one body. The undoped stacks' and crystalline oxides' values were calculated beforehand in the DFT code, with the same PAW files. A threshold shift is the vacuum step of a blank, which is the same stack with a layer of HfO₂, less this stack's.", "check_against_measurements": "This method missed its check: for six elements, differences between mean shifts were 0.32 V off, where 0.25 was allowed and predicting no change gives 0.44. That supports a large change's direction, and not its size. The other quantities are unchecked. Measured with Sr alone, in other stacks: the most negative of five caps of unknown dose (Kirsch et al., Applied Physics Letters, 2008), whose shifts were 0.25 to 0.6 V in size (Sivasubramani et al., VLSI Symposium 2007). No measured shift was compared for Zr.", "limits": "There is no silicon channel, gate metal or fixed charge, and the layer was put at the interface by hand. The potentials have no explicit long-range electrostatics. PET-MAD's energies favour large dipoles more than r²SCAN's do, so it probably exaggerates differences between layers. The slab's free faces can set its gap. The melt's height is fixed by an assumed volume for each oxide, which the added thickness mostly repeats.", "note": "This is one small glass. Its step scatters from glass to glass by 0.6 to 1.2 V, depending on the layer, so only the mean of many is a prediction. A state's shares are as the DFT code divides it among the atoms, and another division would give other shares.", "zero_of_the_shifts": "The blank only adds HfO₂ to HfO₂, which should shift nothing, yet its vacuum step lies 0.26 ± 0.05 V from that of the stack with no layer, for an unknown cause. So the zero of these shifts is unsure by about that much, and those from the blank were mostly more negative than the measured ones.", "threshold_shift_of_all_cells_V": {"mean": -1.057, "standard_error": 0.075, "cells": 128, "mean_from_the_stack_with_no_layer": -0.793}, "r2SCAN": {"vacuum_step_hafnia_less_silica_eV": -1.239, "slab_gap_eV": 3.879, "highest_filled_state_shares": {"Si": 0.04, "O": 0.94, "Hf": 0.0, "Sr": 0.01, "Zr": 0.0}, "lowest_empty_state_shares": {"Si": 0.0, "O": 0.4, "Hf": 0.6, "Sr": 0.0, "Zr": 0.0}, "threshold_shift_V": -0.602, "largest_force_left_eV_per_angstrom": 0.094, "dopants": {"Sr": {"effective_coordination_number": 5.14, "oxygen_bond_angstrom": 2.55, "share_of_its_oxygens_on_Si": 0.75, "share_of_its_oxygens_on_Hf": 0.38}, "Zr": {"effective_coordination_number": 5.86, "oxygen_bond_angstrom": 2.1, "share_of_its_oxygens_on_Si": 0.45, "share_of_its_oxygens_on_Hf": 0.64}}, "Si_O_Si_bridges": 40, "oxygens_on_one_Si": 16, "O_O_bonds": 0}, "structure_from_the_learned_potentials": {"cell_angstrom": [10.5, 10.5, 29.0], "elements": "Si O O O O Si Si O O O Si O Si O O Si Si O Si Si O O O O O O O Si O O Si O O O O O O O Si O Si Si O O Si O Si O O O O Si O O O O Si O O O Si O O Si O O Si O O Si Si Si O O O O Hf O O Hf Hf O O O O O Hf O O O O O Hf O O O Hf O O O O O O Hf O O Hf Hf Hf O O O O O Hf O O Hf Hf Hf O O Hf O O Hf O O O O Hf Hf O O Hf O Hf O Hf Hf O Hf Hf O O O O Sr O O Zr Sr O O O Sr Sr O Sr Zr Sr O", "tags": "111110100100100011010101010011010011110010011010100100100001111001011011112111211211121112121122212211112122121221111112222221212122112222122222111111111111111111", "positions_angstrom": [[6.178, 1.449, 15.174], [7.412, 9.039, 12.063], [5.59, 9.11, 10.008], [10.045, 8.98, 11.967], [0.446, 7.254, 16.822], [1.683, 9.349, 5.928], [9.158, 6.981, 9.618], [3.358, 4.165, 8.524], [4.925, 0.256, 5.686], [8.473, 8.404, 9.844], [9.61, 0.079, 6.112], [5.833, 0.377, 8.152], [4.232, 4.477, 13.238], [0.012, 7.313, 8.804], [5.95, 8.423, 5.356], [5.747, 9.278, 8.422], [8.265, 1.808, 10.062], [3.548, 5.553, 12.229], [7.364, 8.308, 6.2], [6.446, 2.651, 12.44], [2.105, 6.207, 7.772], [7.217, 5.821, 16.399], [8.967, 1.576, 5.934], [6.548, 3.031, 15.458], [4.511, 8.769, 7.477], [5.616, 7.108, 11.615], [7.072, 8.589, 7.784], [4.584, 9.181, 5.883], [9.3, 2.898, 10.669], [1.212, 2.249, 11.416], [1.116, 0.447, 8.233], [4.934, 3.311, 12.324], [8.209, 4.13, 6.625], [3.106, 8.949, 5.205], [9.803, 6.83, 14.378], [2.722, 0.188, 11.926], [8.633, 0.312, 10.417], [4.898, 9.426, 12.608], [8.014, 2.541, 6.856], [8.266, 6.064, 8.525], [8.776, 9.35, 11.124], [0.682, 6.831, 7.4], [0.907, 7.991, 6.322], [10.377, 4.08, 12.911], [5.916, 8.757, 11.554], [1.533, 2.036, 8.218], [10.272, 2.733, 12.065], [8.243, 2.182, 8.428], [1.61, 5.371, 10.224], [2.145, 10.183, 7.24], [6.48, 2.259, 6.449], [2.145, 1.13, 10.759], [10.131, 0.107, 7.67], [10.202, 5.732, 6.744], [6.396, 1.427, 13.52], [7.892, 6.78, 6.031], [8.597, 5.654, 6.975], [3.987, 2.076, 7.258], [8.492, 9.428, 5.793], [9.022, 6.153, 10.985], [4.022, 6.736, 11.243], [4.031, 6.313, 9.69], [6.82, 2.174, 10.841], [5.31, 1.259, 6.89], [0.48, 10.253, 5.234], [3.358, 1.832, 9.896], [3.064, 2.584, 8.456], [1.312, 0.081, 9.788], [2.521, 9.122, 13.967], [2.675, 5.5, 9.091], [3.258, 9.319, 12.58], [0.332, 6.324, 15.469], [1.885, 2.687, 17.558], [5.912, 9.862, 17.982], [2.172, 9.322, 21.981], [9.272, 10.151, 18.124], [7.446, 0.781, 18.035], [5.725, 1.956, 18.1], [9.17, 9.322, 21.98], [5.599, 8.988, 19.627], [0.175, 6.22, 18.567], [3.922, 8.996, 23.794], [0.264, 4.746, 16.003], [3.89, 4.833, 20.166], [5.694, 4.64, 18.246], [2.167, 1.35, 21.78], [0.332, 1.16, 17.774], [9.048, 2.227, 17.854], [9.185, 4.813, 18.284], [5.671, 4.071, 21.98], [7.387, 4.7, 20.146], [9.172, 4.074, 21.983], [7.439, 5.876, 18.399], [7.388, 0.724, 15.99], [3.92, 1.303, 23.734], [0.42, 6.555, 23.744], [3.922, 10.435, 22.263], [2.099, 5.25, 18.233], [7.421, 6.554, 23.739], [2.172, 4.074, 21.978], [0.443, 10.291, 20.153], [7.45, 2.155, 19.797], [3.735, 2.405, 19.466], [5.68, 3.182, 19.757], [0.424, 3.744, 23.793], [3.976, 10.071, 20.196], [5.671, 7.85, 23.37], [0.42, 10.437, 22.264], [3.814, 1.624, 17.457], [7.42, 3.744, 23.795], [3.985, 5.995, 16.573], [0.42, 8.998, 23.793], [9.169, 1.35, 21.783], [3.418, 7.957, 18.722], [4.095, 6.075, 18.607], [4.031, 3.429, 16.643], [0.424, 4.901, 20.173], [9.127, 3.316, 19.679], [9.364, 9.014, 19.736], [9.17, 7.85, 23.37], [9.172, 6.602, 21.786], [3.922, 6.554, 23.742], [5.67, 2.599, 23.369], [5.668, 1.349, 21.783], [0.42, 1.304, 23.736], [2.06, 3.579, 19.565], [7.419, 8.995, 23.794], [0.691, 7.873, 19.583], [5.669, 6.597, 21.786], [8.794, 7.31, 18.843], [9.171, 2.599, 23.369], [2.17, 7.851, 23.374], [9.685, 1.564, 13.007], [5.879, 7.108, 19.001], [0.421, 5.189, 22.271], [5.672, 9.321, 21.978], [3.922, 5.188, 22.268], [7.422, 1.303, 23.74], [2.188, 9.334, 19.613], [7.422, 5.186, 22.268], [2.17, 6.602, 21.789], [2.171, 2.599, 23.366], [7.422, 10.437, 22.266], [3.921, 3.745, 23.794], [3.046, 7.997, 11.582], [7.443, 9.802, 20.108], [0.248, 1.106, 15.888], [9.225, 2.901, 15.039], [1.886, 6.3, 14.941], [4.716, 0.968, 15.717], [2.37, 4.495, 16.043], [2.935, 8.258, 16.116], [3.111, 3.931, 14.246], [0.434, 2.401, 19.639], [5.369, 5.308, 14.079], [7.752, 6.236, 13.386], [0.186, 10.134, 13.94], [7.418, 3.904, 12.694], [7.208, 4.677, 10.322], [5.624, 4.683, 16.01], [0.818, 6.199, 12.255], [2.246, 10.498, 17.941]]}, "structure_after_r2SCAN": {"cell_angstrom": [10.5, 10.5, 29.0], "elements": "Si O O O O Si Si O O O Si O Si O O Si Si O Si Si O O O O O O O Si O O Si O O O O O O O Si O Si Si O O Si O Si O O O O Si O O O O Si O O O Si O O Si O O Si O O Si Si Si O O O O Hf O O Hf Hf O O O O O Hf O O O O O Hf O O O Hf O O O O O O Hf O O Hf Hf Hf O O O O O Hf O O Hf Hf Hf O O Hf O O Hf O O O O Hf Hf O O Hf O Hf O Hf Hf O Hf Hf O O O O Sr O O Zr Sr O O O Sr Sr O Sr Zr Sr O", "tags": "111110100100100011010101010011010011110010011010100100100001111001011011112111211211121112121122212211112122121221111112222221212122112222122222111111111111111111", "positions_angstrom": [[6.675, 1.358, 15.055], [7.449, 9.123, 12.04], [5.594, 9.116, 10.014], [10.089, 8.936, 11.947], [1.228, 7.56, 16.654], [1.683, 9.349, 5.928], [9.173, 6.95, 9.622], [3.358, 4.165, 8.524], [4.925, 0.256, 5.686], [8.454, 8.349, 9.873], [9.61, 0.079, 6.112], [5.833, 0.377, 8.152], [4.306, 4.259, 13.113], [0.012, 7.313, 8.804], [5.95, 8.423, 5.356], [5.747, 9.278, 8.422], [8.368, 1.778, 10.035], [3.742, 5.355, 12.044], [7.364, 8.308, 6.2], [6.576, 2.541, 12.346], [2.105, 6.207, 7.772], [7.77, 5.733, 16.086], [8.967, 1.576, 5.934], [7.072, 2.941, 15.324], [4.511, 8.769, 7.477], [5.71, 7.077, 11.539], [7.072, 8.589, 7.784], [4.584, 9.181, 5.883], [9.406, 2.834, 10.688], [1.307, 2.244, 11.496], [1.116, 0.447, 8.233], [5.006, 3.039, 12.294], [8.209, 4.13, 6.625], [3.106, 8.949, 5.205], [10.338, 7.05, 14.336], [2.872, 0.112, 11.794], [8.766, 0.279, 10.36], [4.951, 9.32, 12.647], [8.014, 2.541, 6.856], [8.266, 6.064, 8.525], [8.824, 9.336, 11.11], [0.682, 6.831, 7.4], [0.907, 7.991, 6.322], [10.371, 4.149, 12.906], [5.981, 8.729, 11.546], [1.533, 2.036, 8.218], [10.343, 2.734, 12.104], [8.243, 2.182, 8.428], [1.597, 5.313, 10.195], [2.145, 10.183, 7.24], [6.48, 2.259, 6.449], [2.188, 1.125, 10.761], [10.131, 0.107, 7.67], [10.202, 5.732, 6.744], [6.717, 1.312, 13.404], [7.892, 6.78, 6.031], [8.597, 5.654, 6.975], [3.987, 2.076, 7.258], [8.492, 9.428, 5.793], [9.093, 6.087, 10.966], [4.133, 6.671, 11.207], [4.022, 6.347, 9.636], [6.909, 2.094, 10.758], [5.31, 1.259, 6.89], [0.48, 10.253, 5.234], [3.377, 1.841, 9.883], [3.064, 2.584, 8.456], [1.307, 0.107, 9.794], [2.541, 9.169, 13.926], [2.675, 5.5, 9.091], [3.31, 9.277, 12.548], [0.974, 6.607, 15.348], [2.377, 2.728, 17.413], [6.408, 9.841, 17.78], [2.715, 9.404, 21.725], [9.798, 10.109, 17.914], [7.954, 0.73, 17.922], [6.249, 1.949, 17.918], [9.714, 9.404, 21.723], [6.095, 8.962, 19.409], [0.732, 6.189, 18.216], [4.466, 9.078, 23.537], [0.795, 5.117, 16.11], [4.468, 4.872, 19.946], [6.233, 4.631, 17.993], [2.711, 1.431, 21.523], [0.871, 1.124, 17.694], [9.57, 2.182, 17.732], [9.705, 4.759, 18.062], [6.214, 4.152, 21.723], [7.918, 4.749, 19.906], [9.715, 4.156, 21.726], [7.999, 5.86, 18.107], [7.912, 0.64, 15.841], [4.464, 1.385, 23.477], [0.963, 6.637, 23.488], [4.466, 10.516, 22.007], [2.695, 5.288, 18.06], [7.965, 6.636, 23.483], [2.716, 4.155, 21.722], [0.977, 10.306, 19.877], [7.966, 2.172, 19.634], [4.264, 2.46, 19.263], [6.211, 3.204, 19.549], [0.967, 3.826, 23.536], [4.508, 10.128, 19.964], [6.214, 7.931, 23.113], [0.964, 10.518, 22.008], [4.305, 1.644, 17.294], [7.963, 3.826, 23.538], [4.522, 6.026, 16.384], [0.964, 9.079, 23.536], [9.712, 1.432, 21.526], [4.067, 7.993, 18.593], [4.683, 6.101, 18.382], [4.51, 3.412, 16.359], [0.955, 4.998, 19.918], [9.642, 3.331, 19.509], [9.922, 8.95, 19.488], [9.714, 7.932, 23.114], [9.716, 6.683, 21.529], [4.466, 6.635, 23.485], [6.214, 2.68, 23.113], [6.212, 1.431, 21.527], [0.964, 1.385, 23.48], [2.59, 3.634, 19.376], [7.963, 9.077, 23.538], [1.237, 7.858, 19.324], [6.212, 6.679, 21.53], [9.377, 7.293, 18.471], [9.714, 2.68, 23.112], [2.714, 7.933, 23.117], [9.821, 1.596, 13.113], [6.489, 7.112, 18.731], [0.965, 5.27, 22.014], [6.215, 9.402, 21.721], [4.465, 5.269, 22.012], [7.965, 1.384, 23.484], [2.731, 9.314, 19.414], [7.965, 5.268, 22.011], [2.713, 6.683, 21.532], [2.715, 2.68, 23.109], [7.966, 10.518, 22.01], [4.464, 3.826, 23.537], [3.113, 7.874, 11.647], [7.98, 9.814, 19.843], [0.745, 1.086, 15.82], [9.73, 2.895, 15.202], [2.45, 6.348, 14.706], [5.218, 0.877, 15.622], [2.879, 4.583, 15.878], [3.587, 8.448, 15.905], [3.101, 3.768, 14.059], [0.964, 2.46, 19.506], [5.435, 5.058, 13.979], [8.404, 5.902, 13.374], [0.126, 9.985, 14.066], [7.452, 3.869, 12.522], [7.153, 4.678, 10.28], [6.12, 4.609, 15.804], [1.015, 6.266, 12.172], [2.816, 10.506, 17.757]]}, "run_times": ["melt and quench of 2 cells with the learned potential PET-MAD, 64 runs (162 atoms): 3,407 to 6,170 s each on 4 vCPUs (AMD EPYC).", "r²SCAN relaxation, 128 runs (162 atoms): 111 to 1,262 s each on 16 vCPUs (AMD EPYC, Intel Xeon).", "HSE06 single point, 4 runs (162 atoms): 439 to 702 s each on 16 vCPUs (AMD EPYC)."]}